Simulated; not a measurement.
{"formula": "Bi2Se3", "space_group": "R-3m", "property": "a dopant's or impurity's charge states, levels and formation energy", "of": {"defect": "Ni on Bi's site"}, "series": ["Guests on Bi's site in Bi2Se3 (R-3m)", "Ni on Bi's site in different crystals"], "results": {"r²SCAN+rVV10": {"method": {"name": "r²SCAN+rVV10 supercell at one k-point, searched from several starting structures in PBEsol, corrected for its size, and set against HSE06's band edges, with the energies of the states that are stable or nearly so from a larger supercell of 95 atoms at four k-points", "program": "VASP 6.6.1 for the supercells and the alignment of the band edges, and our DFT code for the host's permittivities, gap in HSE06 and competing phases, with our own scripts for the search, the relaxations and the size correction", "known_error": "As it's run here, against 45 measured levels of 3d metals on a site (19 in Si or Ge), this method was 0.21 eV off on average, or 17% of the gap (101% at worst), and mostly too high, where guessing mid-gap is 24% off. Any that it didn't find in the gap (8) count as at its edge. That missed our pass mark, since it often mistook the change from one guest to another. As it's run here, 30 levels of 3d metals were 0.19 eV from measured ones on average, or 22% of their mean depth, and mostly too high. Any that it didn't find in the gap (1) count as at its edge. For impurities of all sorts it missed our pass mark in Ge, since it lacked over a fifth of the levels and it often mistook the change from one guest to another: 29 levels were 24% of the gap off on average, and mostly too high. The tests of the method as it's run here weren't blind: the calculation, and our rules for which values count, were refined after results on those cases had been seen, though nothing was fitted to them. With earlier builds and no larger supercell, a blind test passed our mark on 28 levels of Ti to Cu, nearly all in tetrahedral semiconductors, whose depths were 0.18 eV from measured ones on average (21% of the mean depth), though both in gaps of over 3.5 eV were 0.8 eV too high. Formation energies were checked only for 8 interstitial 3d metals in Si, and were 0.43 eV (16%) from measured ones on average, and mostly too low.", "formation_energies": "They are VASP's, all lowered by 0.05 eV, which is our DFT code's difference from it on single points at a charge of −1, each with its own elements. That is because VASP's PAW files here are lighter."}, "values": {"host_band_gap_in_HSE06_eV": 0.81, "stable_charges": [0, -1], "further_charges_may_be_stable": true, "transition_levels": [{"charges": "0/-1", "above_valence_band_eV": null, "below_conduction_band_eV": null}], "formation_energy_with_fermi_level_at_valence_band_top_eV": {"0": null, "-1": 1.38}, "formation_energy_with_fermi_level_in_mid_gap_eV": 0.98, "growth_for_these_energies": {"favours_the_defect": "most", "chemical_potentials_from_elements_at_0_K_eV": {"Ni": -0.5, "Bi": -0.67}, "in_equilibrium_with": ["solid NiSe₂ from the Materials Project", "solid Ni₃Se₄ from the Materials Project"]}, "unpaired_electrons": {"-1": 2}}, "bader_charges": {"method": "Bader's partition of r²SCAN+rVV10's density in our DFT code, on VASP's structures and spins, in units of e. They are usually much smaller than formal charges.", "by_the_cell's_charge": {"−1": {"guest": 0.75, "atom_that_it_replaces": 1.11, "nearest_neighbours": [{"element": "Se", "count": 6, "mean_charge": -0.77, "in_the_perfect_crystal": -0.78}]}}}, "second_code": {"method": "Our DFT code repeated the stable states in r²SCAN+rVV10 as single points on VASP's structures and spins, with its own PAW files and its own energies of the elements. It then searched each for a lower electronic state, with the spin free and the atoms held. The structures, the band edges, any change in a larger supercell and any hydrogen-like estimate are taken from the first calculation, so those aren't checked.", "formation_energy_from_the_elements_in_mid_gap": {"VASP_eV": 1.2, "dft_eV": 1.15, "difference_as_percent": -4.3}, "search_by_charge": {"−1": "It found no state more than 0.05 eV lower."}}}, "HSE06": {"method": {"name": "HSE06 supercell at one k-point, with the atoms relaxed from where r²SCAN+rVV10 left them after a search in PBEsol, and corrected for its size, with r²SCAN+rVV10's changes of energy in a larger supercell of 95 atoms at four k-points", "program": "Our DFT code, after the semilocal runs in VASP 6.6.1, with our own scripts for the search, the relaxations and the size correction", "known_error": "As it's run here, against 45 measured levels of 3d metals on a site (19 in Si or Ge), this method was 0.18 eV off on average, or 16% of the gap (101% at worst), where guessing mid-gap is 24% off. Any that it didn't find in the gap (7) count as at its edge. That missed our pass mark, since it often mistook the change from one guest to another. As it's run here, 30 levels of 3d metals were 0.18 eV from measured ones on average, or 21% of their mean depth. Any that it didn't find in the gap (5) count as at its edge. For impurities of all sorts it missed our pass mark in Ge, since it lacked over a fifth of the levels and it often mistook the change from one guest to another: 30 levels were 24% of the gap off on average, and mostly too high. The tests of the method as it's run here weren't blind: the calculation, and our rules for which values count, were refined after results on those cases had been seen, though nothing was fitted to them."}, "values": {"host_band_gap_eV": 0.84, "stable_charges": [0, -1], "further_charges_may_be_stable": true, "transition_levels": [{"charges": "0/-1", "above_valence_band_eV": null, "below_conduction_band_eV": null}]}}, "DD-RSH-CAM": {"method": {"name": "DD-RSH-CAM supercell at one k-point, with the atoms relaxed from where r²SCAN+rVV10 left them after a search in PBEsol, and also from where the other hybrid did, and corrected for its size, with r²SCAN+rVV10's changes of energy in a larger supercell of 95 atoms at four k-points", "program": "Our DFT code, after the semilocal runs in VASP 6.6.1, with our own scripts for the search, the relaxations and the size correction", "known_error": "As it's run here, against 42 measured levels of 3d metals on a site (19 in Si or Ge), this method was 0.23 eV off on average, or 19% of the gap (89% at worst), where guessing mid-gap is 24% off. Any that it didn't find in the gap (7) count as at its edge. That missed our pass mark, since it often mistook the change from one guest to another. It gave no value for 3 more. As it's run here, 27 levels of 3d metals were 0.44 eV from measured ones on average, or 51% of their mean depth. We count that as a miss. Any that it didn't find in the gap (7) count as at its edge. It gave no value for 3 more, which may be the harder ones. For impurities of all sorts it missed our pass mark in Ge, since it lacked over a fifth of the levels and it often mistook the change from one guest to another: 30 levels were 23% of the gap off on average, and mostly too high. The tests of the method as it's run here weren't blind: the calculation, and our rules for which values count, were refined after results on those cases had been seen, though nothing was fitted to them."}, "values": {"host_band_gap_eV": 0.75, "stable_charges": [0, -1], "further_charges_may_be_stable": true, "transition_levels": [{"charges": "0/-1", "above_valence_band_eV": null, "below_conduction_band_eV": null}]}}}, "formation_energy_from_the_elements_in_mid_gap": {"about": "The guest comes from its element at 0 K, and any atom that it replaces returns to its own, so no compound limits their chemical potentials. The Fermi level is in the middle of HSE06's gap, and each method has its own lowest charge there. The elements have r²SCAN's structures and magnetic orders in each method, but for weak moments and moves worth under 0.05 eV, and any change that r²SCAN found in a larger supercell is added in each. Unless it's noted otherwise, the r²SCAN and rev-vdW-DF2 values are VASP's, shifted by our DFT code's difference from it on single points in r²SCAN. The HSE06 value comes from the same code and supercells as its levels, with no dispersion forces. The rev-vdW-DF2 value comes from single points in VASP on r²SCAN's structures and spins, at each charge within 0.5 eV of the lowest in r²SCAN. HSE06's and rev-vdW-DF2's formation energies haven't been checked against measurements.", "r²SCAN+rVV10": {"program": "VASP, shifted towards our DFT code", "charge": -1, "energy_eV": 1.15}, "HSE06": {"no_value": "It isn't settled in this method."}, "rev-vdW-DF2": {"program": "VASP, shifted towards our DFT code", "charge": -1, "energy_eV": 1.6}, "agreement": {"on_the_sign": "they agree", "spread_eV": 0.45, "spread_as_percent_of_the_mean_size": 33}}, "explaining_quantities": {"about": "These are for the first supercell, and the charges that came out stable, except those whose energy is only an estimate. Each functional relaxes from the last one's structure, and stops once it's predicted to gain under 8 meV more (16 in r²SCAN, after its first step), so distances may be a few hundredths of an Å off its own minimum, or still the last one's. One k-point can split bonds that should be equal, by as much as 6% for a soft centre in a narrow gap, and so a splitting of that size doesn't show a real distortion. A guest's move off its site may be false too. Orbitals are Kohn–Sham ones at the supercell's one k-point, which misses the band edges, and count from that functional's own valence-band top with no correction for the cell's charge, so they aren't transition levels. The nearest atoms needn't all be bonded.", "host_band_edges_on_r²SCAN+rVV10's_structure_with_the_mean_potentials_aligned": {"r²SCAN+rVV10": {"valence_band_top_eV": 0.0, "conduction_band_bottom_eV": 0.59}, "HSE06": {"valence_band_top_eV": -0.17, "conduction_band_bottom_eV": 0.64}}, "host_static_permittivity_in_r²SCAN_principal_values": [14.5, 81.7, 81.7], "r²SCAN+rVV10": {"moments_and_shares": "within VASP's atomic spheres", "nearest_atoms_of_the_replaced_atom_Å": {"Se": [2.84, 2.85, 2.86, 3.07, 3.07, 3.07]}, "by_charge": {"-1": {"nearest_atoms_Å": {"Se": [2.57, 2.57, 2.58, 2.73, 2.74, 2.76]}, "guest_off_its_site_Å": 0.25, "largest_move_of_a_host_atom_Å": 0.42, "the_cell's_moment_μB": 2, "moment_on_the_guest_μB": 1.39, "highest_filled_orbital": {"eV": -0.28, "percent_on_the_guest": 4}, "lowest_empty_orbital": {"eV": 1.0, "percent_on_the_guest": 35}}}}, "HSE06": {"moments_and_shares": "Hirshfeld's and Voronoi's, in our DFT code", "nearest_atoms_of_the_replaced_atom_Å": {"Se": [2.84, 2.84, 2.85, 3.06, 3.06, 3.07]}, "by_charge": {"-1": {"is_settled": false, "nearest_atoms_Å": {"Se": [2.58, 2.58, 2.58, 2.74, 2.75, 2.76]}, "guest_off_its_site_Å": 0.25, "largest_move_of_a_host_atom_Å": 0.4, "the_cell's_moment_μB": 2, "moment_on_the_guest_μB": 1.54, "highest_filled_orbital": {"eV": -0.3, "percent_on_the_guest": 1}, "lowest_empty_orbital": {"eV": 1.37, "percent_on_the_guest": 3}}}}, "DD-RSH-CAM": {"moments_and_shares": "Hirshfeld's and Voronoi's, in our DFT code", "nearest_atoms_of_the_replaced_atom_Å": {"Se": [2.84, 2.84, 2.85, 3.07, 3.07, 3.07]}, "by_charge": {"-1": {"is_settled": false, "nearest_atoms_Å": {"Se": [2.64, 2.65, 2.65, 2.79, 2.8, 2.81]}, "guest_off_its_site_Å": 0.2, "largest_move_of_a_host_atom_Å": 0.32, "the_cell's_moment_μB": 2, "moment_on_the_guest_μB": 1.8, "highest_filled_orbital": {"eV": -0.34, "percent_on_the_guest": 0}, "lowest_empty_orbital": {"eV": 1.31, "percent_on_the_guest": 1}}}}}, "structure": {"host": {"relaxed_in": "r²SCAN+rVV10", "relaxed_by": "our DFT code", "cell": {"a": 4.145, "c": 29.28}, "sites": [["Bi", "6c", 0, 0, 0.3994], ["Se", "3a", 0, 0, 0], ["Se", "6c", 0, 0, 0.2143]], "starting_structure": "a measured one from the Crystallography Open Database"}, "defect_in_r²SCAN+rVV10": {"supercell_vectors_Å": [[-10.362, 3.589, 0.0], [-4.145, -4.786, -9.76], [-6.217, -5.982, 9.76]], "the_16_nearest_atoms_from_the_guest_by_charge_Å": {"-1": [["Se", 1.79, -1.04, 1.53], ["Se", -1.78, -1.03, 1.54], ["Se", 0.0, 2.07, 1.54], ["Se", -1.91, 1.11, -1.6], ["Se", 1.93, 1.11, -1.61], ["Se", 0.01, -2.24, -1.61], ["Bi", 2.02, 3.5, 0.24], ["Bi", -2.04, 3.49, 0.25], ["Bi", -2.03, -3.51, 0.26], ["Bi", -4.06, -0.01, 0.26], ["Bi", 4.06, -0.03, 0.25], ["Bi", 2.06, -3.52, 0.25], ["Bi", 2.07, -1.21, -3.58], ["Bi", -2.07, -1.21, -3.6], ["Bi", 0.01, 2.38, -3.62], ["Se", -0.01, 4.78, -1.69]]}}}, "notes": {"on all the methods": ["Charges from +1 to −3 were calculated, in a supercell of 50 atoms whose images lie 11.0 Å apart. There, at one mean-value k-point, away from Γ, VASP relaxed 57 defect structures with PBEsol, and then, with r²SCAN+rVV10, the best at each charge that the defect held. A relaxation stops, often at its first step in the second functional, once it is predicted to gain under 4 meV more in the first or 8 meV in the second (16 after its first step), and that gain is counted. One that runs out of steps may have up to 50 meV left. The size correction (after Kumagai and Oba) uses a static permittivity of 15 to 82 by axis. Of the structures in PBEsol, 20 began from random distortions, at charges of +1, 0 and −1. Where PBEsol left other forms near the best there, the lowest few were relaxed in r²SCAN+rVV10 too. Last, two in PBEsol began from the best structure of a nearby charge. That stage found no clearly lower state that is counted.", "Only the nearest neighbours are listed, so longer bonds may be left out.", "Every value leaves out spin–orbit coupling, which in r²SCAN+rVV10 narrows the host's gap by 0.55 eV (91%).", "The host was relaxed with its symmetry kept. On a coarser k-mesh that both codes took, VASP's gap with the supercell's PAW files differs from our DFT code's in HSE06 by +0.001 eV (+0.1%), and in DD-RSH-CAM by +0.022 eV (+3.0%).", "DD-RSH-CAM's share of exact exchange comes from the electronic permittivity in r²SCAN, and wasn't made self-consistent. Fitted to the screening in the random-phase approximation on r²SCAN's bands, its inverse range is 1.19 Å⁻¹.", "Spin–orbit coupling closes the host's gap in r²SCAN, or nearly does, and may invert its bands, so that gap's change may understate how far the edges move.", "The search can still miss a lower structure. In 91 settled defects of a random sample, twelve further random starting structures at each charge that they held lowered the least energy at some Fermi level by over 0.1 eV in 11, in r²SCAN's first supercell. The median of those falls was 0.4 eV (17% of the gap), and the largest 1.9 eV. Counting unstable charges too, 27 of 424 states fell by over 0.1 eV. This record's values include no such further random structures.", "To scale any error here, 0.1 eV is 12% of this crystal's gap in HSE06. The tests and other runs of ours that the methods' notes cite mostly used earlier builds of the programs."], "on r²SCAN+rVV10": ["Aligned by the mean electrostatic potential, HSE06's valence-band top lies 0.17 eV below r²SCAN+rVV10's, and its conduction-band bottom 0.05 eV above r²SCAN+rVV10's, whose gap is 0.59 eV with the supercell's settings. Unless it is said below, a deep level stays put while those edges move, so its depth changes by that edge's shift.", "With r²SCAN+rVV10, VASP also relaxed the states that are stable or nearly so in a larger supercell, of 95 atoms whose images lie 14.3 Å apart, and corrected them likewise. That changed their energies by +0.18 eV at +1, +0.13 eV at 0 and +0.09 eV at −1. In that cell they and the perfect crystal were last relaxed with four k-points in place of one, which by itself changed their energies by up to 0.18 eV. The results include those changes, while the structures are the first cell's. Any other charge takes the change of the nearest one that was repeated. Counting from the valence-band top, the first cell alone gave (0/−1) at 0.02 eV.", "The level (0/−1) isn't given: a further hole may well be held like the one before it, but this method can't show how deeply. It isn't known whether the defect can turn positive.", "At a charge of −1, with two unpaired electrons and 78% of the atoms' spin on one Ni, it has 6 Se at 2.57 to 2.76 Å, where Bi had 6 Se at 2.85 to 3.08 Å.", "At a charge of −3 it or the atoms near it can rearrange, but the best such structure that was found misses being stable by 0.75 eV where it comes nearest: it has 3 Se at 2.33 to 2.35 Å and 2 Bi at 2.73 to 2.83 Å, where Bi had 6 Se at 2.85 to 3.08 Å (of which 3 Se are now 3.97 to 4.14 Å away), and lies 1.5 Å off the site.", "Where Ni has a partly filled d or f shell, its levels are less sure, since r²SCAN misplaces such a shell.", "These further numbers aren't settled. By r²SCAN+rVV10's own states, at +1, 0, −1, −2 and −3, (0/−1) lies 0.02 eV inside the valence band.", "These numbers aren't settled, and are only for information. With the Fermi level at the valence-band top, the formation energy came out at 1.38 eV or less at a charge of 0. A bound isn't a run's energy, but that of the next charge with a weakly bound carrier added.", "With the Fermi level at the valence-band top, the formation energy is 1.46 eV at a charge of +1. By these runs that charge is never stable, and in a larger cell the defect may not keep it.", "The chemical potentials rest on energies at 0 K in r²SCAN+rVV10, by our DFT code, of the elements, the host and any competing phases, each relaxed within its symmetry and searched for lower magnetic states in small cells. Those phases were picked from lists of known and predicted crystals by earlier calculations and learned potentials' estimates, so one may have been missed. Unmeasured cells that seem to be only the host with a little of the guest weren't counted."], "on HSE06": ["Our DFT code then relaxed the perfect cell and four of the defect's structures in HSE06, on the same lattice but without dispersion forces. The perfect cell's atoms moved by up to 0.03 Å, which gained 0.04 eV, and the defect's structures were given the same moves beforehand. The valence-band top and the gap of 0.84 eV are HSE06's by our DFT code for the crystal's own cell, whose atoms were relaxed likewise, but on a k-mesh and with its symmetry kept. That widened the gap by 0.03 eV.", "At each structure's end our DFT code searched for a lower electronic state, with the net spin free. The atoms were held in that search, so it can miss a state that is lower only once they have moved. At a charge of +1 the state that counts is that search's, with opposed moments and no net spin, and lies 0.05 eV below the state with no net spin from which the search began, which is part of its gain on relaxing.", "With r²SCAN+rVV10, VASP also relaxed the states that are stable or nearly so in a larger supercell, of 95 atoms whose images lie 14.3 Å apart, and corrected them likewise. That changed their energies by +0.18 eV at +1, +0.13 eV at 0 and +0.09 eV at −1. In that cell they and the perfect crystal were last relaxed with four k-points in place of one, which by itself changed their energies by up to 0.18 eV. HSE06 wasn't run in that cell, and its energies at those charges are given the same changes. Any other charge takes the change of the nearest one that was repeated.", "As the Fermi level rises through the gap, the defect's charge goes from 0 to −1. (0/−1) isn't settled: at a charge of 0, a further hole may well be held like the one before it, but this method can't show by how much. It isn't known whether the defect can turn positive.", "Counting from the valence-band top, the study from r²SCAN+rVV10's energies, in HSE06's gap of 0.81 eV on r²SCAN's structure, has (0/−1) not settled.", "At a charge of −1, with two unpaired electrons and 77% of the atoms' spin on one Ni, it has 6 Se at 2.58 to 2.76 Å, where Bi had 6 Se at 2.84 to 3.07 Å.", "The defect's own relaxation in HSE06 gained 0.07 eV at +1, 0.02 eV at 0, 0.02 eV at −1 and 0.05 eV at −3.", "Where Ni has a partly filled d or f shell, its levels are less sure, since its starting structures and spins come from semilocal functionals, and a hybrid too can misplace such a shell.", "These further numbers aren't settled. By HSE06's own states, at +1, 0, −1 and −3, (0/−1) lies 0.31 eV inside the valence band."], "on DD-RSH-CAM": ["Our DFT code then relaxed the perfect cell and five of the defect's structures in DD-RSH-CAM, on the same lattice but without dispersion forces. The perfect cell's atoms moved by up to 0.01 Å, which gained 0.01 eV, and the defect's structures were given the same moves beforehand. The valence-band top and the gap of 0.75 eV are DD-RSH-CAM's by our DFT code for the crystal's own cell, whose atoms were relaxed likewise, but on a k-mesh and with its symmetry kept. That widened the gap by 0.02 eV. DD-RSH-CAM's share of exact exchange falls from 100% at short range to 6% at long range, which is the inverse of the crystal's electronic permittivity, and is half way between at 0.4 Å.", "At each structure's end our DFT code searched for a lower electronic state, with the net spin free. The atoms were held in that search, so it can miss a state that is lower only once they have moved. At a charge of −3 it found a state 1.05 eV lower, with a net moment of 2.0 μB, which isn't counted, since a carrier is in a band or a wide orbital there, which gains too much by exchange with itself in so small a cell.", "At a charge of 0 the defect was also relaxed from the structure and spin that it has in HSE06, which gave no clearly lower state that it holds tightly.", "With r²SCAN+rVV10, VASP also relaxed the states that are stable or nearly so in a larger supercell, of 95 atoms whose images lie 14.3 Å apart, and corrected them likewise. That changed their energies by +0.18 eV at +1, +0.13 eV at 0 and +0.09 eV at −1. In that cell they and the perfect crystal were last relaxed with four k-points in place of one, which by itself changed their energies by up to 0.18 eV. DD-RSH-CAM wasn't run in that cell, and its energies at those charges are given the same changes. Any other charge takes the change of the nearest one that was repeated.", "As the Fermi level rises through the gap, the defect's charge goes from 0 to −1. (0/−1) isn't settled: at a charge of 0, a further hole may well be held like the one before it, but this method can't show by how much. It isn't known whether the defect can turn positive.", "Counting from the valence-band top, the study from r²SCAN+rVV10's energies, in HSE06's gap of 0.8 eV, has (0/−1) not settled.", "At a charge of −1, with two unpaired electrons and 90% of the atoms' spin on one Ni, it has 6 Se at 2.64 to 2.81 Å, where Bi had 6 Se at 2.85 to 3.08 Å.", "In DD-RSH-CAM some of the charge is in a band at a charge of +1 and 0, so those are left out.", "The defect's own relaxation in DD-RSH-CAM gained 0.07 eV at −1 and 0.35 eV at −3.", "Where Ni has a partly filled d or f shell, its levels are less sure, since its starting structures and spins come from semilocal functionals, and a hybrid too can misplace such a shell.", "These further numbers aren't settled. A state at a charge of 0 isn't counted, since some of the charge is in a band. If it is counted, then by DD-RSH-CAM's own states, at +1, 0, −1 and −3, (0/−1) lies 0.24 eV inside the valence band. The energy of so spread a hole depends on the cell. At its one k-point, the perfect crystal's highest filled level lies 0.35 eV below the valence-band top, and the hole gains up to 0.11 eV by exchange with itself."]}, "run_times": ["HSE06 single point, with a search for lower states, in our DFT code (50 atoms): 756 s on 8 vCPUs (Intel Xeon).", "HSE06 relaxation, with a search for lower states, in our DFT code, 5 runs (50 atoms): 584 to 1,667 s each on 8 vCPUs (AMD EPYC, Intel Xeon).", "HSE06 band edges of the host in our DFT code, 2 runs (5 atoms): 11 to 29 s each on 16 vCPUs (AMD EPYC, Intel Xeon).", "HSE06 relaxation of the host's own cell in our DFT code (5 atoms): 45 s on 8 vCPUs (Intel Xeon).", "DD-RSH-CAM single point, with a search for lower states, in our DFT code (50 atoms): 324 s on 8 vCPUs (AMD EPYC).", "DD-RSH-CAM relaxation, with a search for lower states, in our DFT code, 7 runs (50 atoms): 500 to 9,157 s each on 8 vCPUs (AMD EPYC, Intel Xeon).", "DD-RSH-CAM band edges of the host in our DFT code, 2 runs (5 atoms): 11 to 12 s each on 16 vCPUs (AMD EPYC).", "DD-RSH-CAM relaxation of the host's own cell in our DFT code (5 atoms): 32 s on 8 vCPUs (AMD EPYC).", "HSE06 single point of a reference in our DFT code, 2 runs (1 to 2 atoms): 48 to 94 s each on 8 vCPUs (AMD EPYC, Intel Xeon).", "r²SCAN+rVV10 single point, with a search for lower states, in our DFT code, 2 runs (50 atoms): 56 to 139 s each on 8 vCPUs (AMD EPYC, Intel Xeon).", "r²SCAN+rVV10 single point of a reference in our DFT code, 2 runs (1 to 2 atoms): 5 to 7 s each on 8 vCPUs (AMD EPYC, Intel Xeon)."]}